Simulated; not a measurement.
{"case": "B in place of Ga or In at the interface of In₀.₅Ga₀.₅P on GaAs(001)", "method": "The results below are calculated by density functional theory, and not measured. Each follows the name of its functional. The learned potential PET-MAD relaxed 102 starting structures. From its lowest, r²SCAN in our DFT code (PAW, 500 eV, Gaussian smearing of 0.1 eV) relaxed 10 to 0.02 eV/Å on a shifted 3×3 k-mesh, and gave the listed sites' values on 5×5. The cell keeps the clean superlattice's size. HSE06, also in our DFT code, ran on the whole cell at r²SCAN's structures. Its value is its difference from r²SCAN on 2×2, added to r²SCAN's. Taking that on 2×2 with another shift instead moves the energies and shifts that are given by up to 0.01 eV. Band edges are the bulk crystal's in the same functional, placed in the cell by the potential at its atoms. For the lower density, only each region's lowest site, and any undistorted rival of a distorted one, were relaxed again by r²SCAN in a wider cell, with spin where they had it and values on 3×3. The meshes leave a change of under about 0.03 eV between the densities unresolved. A site has spin only where a moment is given. Nothing has spin–orbit coupling.", "check_against_measurements": "Eight partition energies, of B, P and As between Si or Ge and SiGe and of Be and Zn at junctions on GaAs and InP, were compared with values worked out from measured concentrations, after scaling to the measured alloy where that differed. r²SCAN had the preferred side right in all eight and missed them by 0.05 eV (root mean square), and HSE06 by 0.07 eV, against 0.12 eV for guessing no preference. Arsenic was tested only against Ge, and the values on Si are means over two ordered alloys, of which that with 25% Ge gave P no preference. No measurement tested the segregation energies to the interface itself, the shifts, the offsets, any interstitial, any other dopant or host, or any other sort of junction.", "numerical_checks": "In 13 cases at such junctions, r²SCAN single points in VASP came within 0.02 eV of our DFT code's for one segregation energy each and any shift, and a finer k-mesh moved those by up to 0.02 eV. A longer search found no lower site for that energy. In eight more, with Li, Na, Cu, Br, Tl, Pb, Sc and Cd, r²SCAN in VASP came within 0.03 eV.", "limits": "This is one ordered interface at 0 K, with one dopant atom in each cell. It has no steps, dislocations, vacancies, clusters or second phases, which can dominate a real sample, and nothing tests whether so much of the dopant would dissolve.", "interface": "Calculated figures here are r²SCAN's, unless another method is named. The cell is a coherent (001) superlattice of 30 Å of GaAs and 27 Å of In₀.₅Ga₀.₅P, in the zinc-blende structure, at r²SCAN's lattice constant of GaAs (a = 5.667 Å). The In₀.₅Ga₀.₅P is compressed by 0.2% in the plane. The In₀.₅Ga₀.₅P is an ordered stand-in for the random alloy, in which every P has two In and two Ga neighbours. Its cations have the CuAu order, along an axis in the interface's plane. At both interfaces the GaAs ends in As, which bonds to In and Ga. The atoms and the period were relaxed in r²SCAN from the ideal lattice's sites. No intermixed or stepped interface was tried, and there are no dislocations.", "definitions": "The segregation energy is that of the cell with B on the lowest site found at the interface, less that with it on the lowest found in one side's interior, both in place of Ga or In. It is negative where the dopant prefers the interface, which reaches from about 5.2 Å under the boundary to 2.9 Å over it. The boundary is the height at which GaAs, below, meets In₀.₅Ga₀.₅P. The energies in sites count from that lowest site at the interface. Every cell is neutral and has one dopant, so in an interior too the dopants form a sheet. Its carriers can pass to the other side, 1 to 2 nm away, so that reference isn't a bulk crystal's at a set Fermi level. The shift is the rise that the dopant gives to the bands of In₀.₅Ga₀.₅P against those of GaAs, from the electrostatic potential at each side's deep atoms, followed along its slope to the boundary. Only one of the cell's two interfaces is doped. An offset is the edge of In₀.₅Ga₀.₅P less that of GaAs. Sites that replace different atoms are compared at the chemical potentials that the crystals GaAs, GaP and InP set. It wasn't tried in place of As or P or as an interstitial, where it may lie lower.", "dopant_density_in_1e14_per_cm2": 1.56, "segregation_energy_eV": {"from the interior of GaAs": {"r2SCAN": -0.09, "HSE06": -0.09}, "from the interior of In₀.₅Ga₀.₅P": {"r2SCAN": -0.07, "HSE06": -0.08}}, "band_offset_shift_eV": {"r2SCAN": 0.0, "HSE06": 0.0}, "lowest_site_at_the_interface": {"relaxed_in": "r2SCAN", "place": "the first atomic layer of In₀.₅Ga₀.₅P", "sort": "in place of Ga", "height_over_the_boundary_A": 0.8, "neighbours": "2 P at 2.07 Å and 2 As at 2.18 Å", "replaces_atom": 87}, "partition_energy_eV": {"inside In₀.₅Ga₀.₅P less inside GaAs": {"r2SCAN": -0.02, "HSE06": -0.01}}, "band_offsets_eV": {"r2SCAN": {"clean": {"valence": -0.23, "conduction": 0.2}, "doped": {"valence": -0.23, "conduction": 0.2}}, "HSE06": {"clean": {"valence": -0.27, "conduction": 0.16}, "doped": {"valence": -0.27, "conduction": 0.16}}}, "at_a_lower_density_in_r2SCAN": {"dopant_density_in_1e14_per_cm2": 0.78, "segregation_energy_eV": {"from the interior of GaAs": -0.05, "from the interior of In₀.₅Ga₀.₅P": -0.05}, "band_offset_shift_eV": 0.0, "neighbours_at_the_interface": "2 P at 2.06 Å and 2 As at 2.17 Å"}, "sites": [{"relaxed_in": "r2SCAN", "place": "the interior of GaAs", "sort": "in place of Ga", "height_over_the_boundary_A": -16.3, "neighbours": "4 As at 2.18 to 2.19 Å", "replaces_atom": 37, "counts_as_the_interface": false, "energy_eV": {"r2SCAN": 0.09, "HSE06": 0.09}}, {"relaxed_in": "r2SCAN", "place": "the eighth atomic layer of GaAs", "sort": "in place of Ga", "height_over_the_boundary_A": -10.7, "neighbours": "4 As at 2.18 Å", "replaces_atom": 53, "counts_as_the_interface": false, "energy_eV": {"r2SCAN": 0.08}}, {"relaxed_in": "r2SCAN", "place": "the fourth atomic layer of GaAs", "sort": "in place of Ga", "height_over_the_boundary_A": -5.0, "neighbours": "4 As at 2.17 to 2.18 Å", "replaces_atom": 69, "counts_as_the_interface": true, "energy_eV": {"r2SCAN": 0.01, "HSE06": 0.01}, "band_offset_shift_eV": {"r2SCAN": 0.0, "HSE06": 0.0}}, {"relaxed_in": "r2SCAN", "place": "the second atomic layer of GaAs", "sort": "in place of Ga", "height_over_the_boundary_A": -2.2, "neighbours": "4 As at 2.17 to 2.18 Å", "replaces_atom": 77, "counts_as_the_interface": true, "energy_eV": {"r2SCAN": 0.04}, "band_offset_shift_eV": {"r2SCAN": 0.0}}, {"relaxed_in": "r2SCAN", "place": "the first atomic layer of In₀.₅Ga₀.₅P", "sort": "in place of In", "height_over_the_boundary_A": 0.8, "neighbours": "2 P at 2.09 Å and 2 As at 2.20 Å", "replaces_atom": 85, "counts_as_the_interface": true, "energy_eV": {"r2SCAN": 0.14}, "band_offset_shift_eV": {"r2SCAN": 0.02}}, {"relaxed_in": "r2SCAN", "place": "the first atomic layer of In₀.₅Ga₀.₅P", "sort": "in place of Ga", "height_over_the_boundary_A": 0.8, "neighbours": "2 P at 2.07 Å and 2 As at 2.18 Å", "replaces_atom": 87, "counts_as_the_interface": true, "energy_eV": {"r2SCAN": 0.0, "HSE06": 0.0}, "band_offset_shift_eV": {"r2SCAN": 0.0, "HSE06": 0.0}}, {"relaxed_in": "r2SCAN", "place": "the interior of In₀.₅Ga₀.₅P", "sort": "in place of In", "height_over_the_boundary_A": 12.1, "neighbours": "4 P at 2.10 Å", "replaces_atom": 117, "counts_as_the_interface": false, "energy_eV": {"r2SCAN": 0.12}}, {"relaxed_in": "r2SCAN", "place": "the interior of In₀.₅Ga₀.₅P", "sort": "in place of Ga", "height_over_the_boundary_A": 12.1, "neighbours": "4 P at 2.09 Å", "replaces_atom": 119, "counts_as_the_interface": false, "energy_eV": {"r2SCAN": 0.07, "HSE06": 0.08}}], "change_in_an_electrons_potential_energy": {"about": "In r²SCAN, with the dopant on that lowest site: the median over the other atoms in slices of 4 Å, against the deep atoms of GaAs.", "height_over_the_boundary_A": [-29, -26, -22, -18, -13, -10, -6, -2, 2, 6, 10, 14, 18, 22, 26], "eV": [0.0, 0.0, 0.0, 0.0, 0.0, 0.0, 0.0, 0.0, 0.01, 0.01, 0.0, 0.0, 0.0, 0.0, 0.0]}, "structures": {"about": "Cartesian positions in Å, both relaxed in r²SCAN. The doped one has the lowest site at the interface, and began from PET-MAD's relaxed structure. Atoms count from 1.", "cell": [[8.0147, 0.0, 0.0], [0.0, 8.0147, 0.0], [0.0, 0.0, 56.9266]], "boundary_z": 29.83, "clean": ["As 4.111 2.027 0.758", "As 0.104 6.034 0.758", "As 3.902 5.989 0.758", "As -0.105 1.981 0.758", "Ga 0.000 0.000 2.186", "Ga 4.007 4.008 2.186", "Ga 4.007 0.001 2.144", "Ga -0.001 4.008 2.144", "As 2.012 0.024 3.584", "As 6.020 4.031 3.584", "As 6.001 -0.023 3.584", "As 1.994 3.984 3.584", "Ga 2.003 2.004 5.021", "Ga 6.010 6.011 5.021", "Ga 2.003 6.011 4.979", "Ga 6.011 2.004 4.979", "As 4.016 2.007 6.417", "As 0.009 6.014 6.417", "As 3.998 6.009 6.417", "As -0.009 2.001 6.417", "Ga 0.000 0.000 7.835", "Ga 4.007 4.008 7.836", "Ga 4.007 0.000 7.831", "Ga -0.001 4.008 7.831", "As 2.004 0.003 9.249", "As 6.011 4.010 9.250", "As 6.010 -0.002 9.250", "As 2.002 4.005 9.250", "Ga 2.003 2.004 10.668", "Ga 6.010 6.011 10.668", "Ga 2.003 6.011 10.664", "Ga 6.011 2.004 10.664", "As 4.008 2.004 12.082", "As 0.001 6.011 12.082", "As 4.006 6.011 12.082", "As -0.001 2.004 12.082", "Ga 0.000 0.000 13.499", "Ga 4.007 4.007 13.499", "Ga 4.007 0.000 13.499", "Ga 0.000 4.007 13.499", "As 2.003 0.000 14.915", "As 6.010 4.007 14.915", "As 6.011 0.000 14.915", "As 2.004 4.007 14.915", "Ga 2.004 2.003 16.332", "Ga 6.011 6.011 16.332", "Ga 2.003 6.011 16.332", "Ga 6.011 2.004 16.332", "As 4.007 2.002 17.748", "As 0.000 6.009 17.748", "As 4.007 6.012 17.748", "As 0.000 2.004 17.748", "Ga 0.000 -0.001 19.162", "Ga 4.007 4.007 19.162", "Ga 4.007 0.000 19.167", "Ga 0.000 4.007 19.167", "As 2.001 -0.002 20.581", "As 6.008 4.006 20.581", "As 6.013 0.000 20.581", "As 2.006 4.008 20.581", "Ga 2.003 2.003 21.995", "Ga 6.011 6.011 21.995", "Ga 2.003 6.010 21.999", "Ga 6.010 2.003 22.000", "As 4.004 1.994 23.413", "As -0.003 6.001 23.413", "As 4.009 6.020 23.413", "As 0.002 2.012 23.414", "Ga -0.001 -0.001 24.809", "Ga 4.007 4.007 24.809", "Ga 4.006 0.000 24.851", "Ga -0.001 4.007 24.851", "As 1.979 -0.009 26.246", "As 5.987 3.998 26.246", "As 6.033 0.009 26.246", "As 2.026 4.016 26.246", "Ga 2.003 2.004 27.644", "Ga 6.010 6.011 27.644", "Ga 2.002 6.011 27.686", "Ga 6.010 2.003 27.686", "As 3.983 1.899 29.072", "As -0.024 5.906 29.072", "As 4.029 6.116 29.072", "As 0.022 2.108 29.071", "In -0.001 0.000 30.570", "In 4.006 4.007 30.571", "Ga 4.006 0.000 30.624", "Ga -0.001 4.007 30.624", "P 2.076 -0.110 32.015", "P 6.084 3.898 32.015", "P 5.936 0.110 32.015", "P 1.929 4.117 32.015", "In 2.003 2.004 33.413", "In 6.010 6.012 33.413", "Ga 2.002 6.011 33.458", "Ga 6.010 2.004 33.458", "P 4.082 1.916 34.856", "P 0.075 5.923 34.856", "P 3.931 6.100 34.856", "P -0.077 2.092 34.856", "In -0.001 0.000 36.274", "In 4.006 4.008 36.274", "Ga 4.006 0.000 36.279", "Ga -0.001 4.008 36.279", "P 2.088 -0.088 37.697", "P 6.095 3.919 37.697", "P 5.925 0.089 37.697", "P 1.918 4.096 37.697", "In 2.003 2.004 39.115", "In 6.010 6.011 39.115", "Ga 2.003 6.011 39.119", "Ga 6.010 2.004 39.119", "P 4.091 1.918 40.537", "P 0.084 5.926 40.537", "P 3.922 6.097 40.537", "P -0.086 2.090 40.537", "In -0.001 0.001 41.958", "In 4.007 4.008 41.958", "Ga 4.007 0.000 41.958", "Ga 0.000 4.008 41.958", "P 2.089 -0.085 43.378", "P 6.097 3.922 43.378", "P 5.924 0.086 43.378", "P 1.917 4.094 43.378", "In 2.003 2.004 44.798", "In 6.010 6.011 44.799", "Ga 2.003 6.012 44.799", "Ga 6.010 2.004 44.798", "P 4.093 1.919 46.219", "P 0.085 5.927 46.219", "P 3.921 6.096 46.219", "P -0.087 2.089 46.219", "In 0.000 0.001 47.642", "In 4.007 4.008 47.642", "Ga 4.007 0.000 47.637", "Ga 0.000 4.008 47.637", "P 2.092 -0.084 49.060", "P 6.099 3.923 49.060", "P 5.922 0.085 49.060", "P 1.915 4.093 49.060", "In 2.003 2.004 50.482", "In 6.010 6.011 50.482", "Ga 2.003 6.012 50.477", "Ga 6.010 2.004 50.477", "P 4.095 1.928 51.900", "P 0.088 5.936 51.900", "P 3.918 6.087 51.900", "P -0.089 2.080 51.900", "In -0.001 0.000 53.343", "In 4.007 4.008 53.343", "Ga 4.007 0.000 53.299", "Ga 0.000 4.008 53.299", "P 2.113 -0.073 54.741", "P 6.120 3.934 54.742", "P 5.901 0.074 54.741", "P 1.894 4.081 54.742", "In 2.003 2.004 56.186", "In 6.010 6.012 56.186", "Ga 2.003 6.011 56.133", "Ga 6.010 2.004 56.133"], "doped": ["As 4.113 2.028 0.755", "As 0.105 6.035 0.755", "As 3.904 5.990 0.755", "As -0.103 1.982 0.755", "Ga 0.001 0.001 2.189", "Ga 4.008 4.009 2.189", "Ga 4.008 0.002 2.147", "Ga 0.001 4.009 2.147", "As 2.014 0.025 3.593", "As 6.021 4.032 3.593", "As 6.003 -0.022 3.593", "As 1.995 3.985 3.593", "Ga 2.004 2.005 5.037", "Ga 6.012 6.012 5.037", "Ga 2.004 6.012 4.995", "Ga 6.012 2.005 4.995", "As 4.017 2.008 6.439", "As 0.010 6.015 6.439", "As 3.999 6.010 6.439", "As -0.008 2.002 6.439", "Ga 0.001 0.001 7.864", "Ga 4.008 4.009 7.864", "Ga 4.008 0.001 7.860", "Ga 0.001 4.009 7.859", "As 2.005 0.004 9.285", "As 6.013 4.011 9.285", "As 6.011 -0.001 9.285", "As 2.003 4.006 9.285", "Ga 2.004 2.006 10.710", "Ga 6.012 6.012 10.710", "Ga 2.004 6.012 10.706", "Ga 6.012 2.006 10.706", "As 4.009 2.006 12.130", "As 0.001 6.012 12.132", "As 4.007 6.012 12.130", "As -0.001 2.006 12.131", "Ga 0.000 0.002 13.553", "Ga 4.008 4.009 13.554", "Ga 4.008 0.002 13.551", "Ga 0.000 4.009 13.556", "As 2.005 0.002 14.974", "As 6.010 4.009 14.979", "As 6.010 0.001 14.974", "As 2.006 4.009 14.979", "Ga 2.005 2.003 16.399", "Ga 6.009 6.015 16.399", "Ga 2.005 6.015 16.399", "Ga 6.009 2.003 16.399", "As 4.007 2.000 17.826", "As 0.000 6.014 17.819", "As 4.008 6.018 17.826", "As 0.000 2.004 17.819", "Ga 0.000 0.002 19.243", "Ga 4.007 4.009 19.239", "Ga 4.007 0.002 19.262", "Ga 0.000 4.009 19.237", "As 1.993 0.001 20.678", "As 6.012 4.008 20.658", "As 6.021 0.002 20.678", "As 2.003 4.010 20.658", "Ga 1.995 2.016 22.089", "Ga 6.019 6.002 22.089", "Ga 1.995 6.003 22.094", "Ga 6.019 2.015 22.093", "As 4.005 2.005 23.496", "As -0.003 5.979 23.532", "As 4.010 6.013 23.497", "As 0.002 2.039 23.532", "Ga 0.000 0.001 24.888", "Ga 4.008 4.009 24.907", "Ga 4.007 0.002 24.917", "Ga 0.000 4.008 25.035", "As 1.987 -0.010 26.312", "As 5.939 4.003 26.408", "As 6.027 0.013 26.312", "As 2.077 4.015 26.408", "Ga 2.049 1.954 27.766", "Ga 5.969 6.064 27.766", "Ga 2.050 6.060 27.807", "Ga 5.968 1.958 27.807", "As 3.984 1.711 29.287", "As -0.019 5.910 29.110", "As 4.034 6.308 29.287", "As 0.023 2.109 29.111", "In 0.001 0.002 30.590", "In 4.007 4.009 30.562", "B 4.009 0.002 30.636", "Ga 0.000 4.010 30.642", "P 2.303 -0.084 31.811", "P 6.076 3.895 32.000", "P 5.714 0.086 31.811", "P 1.939 4.122 32.000", "In 2.042 1.965 33.319", "In 5.975 6.052 33.319", "Ga 2.078 6.068 33.345", "Ga 5.941 1.948 33.344", "P 4.075 1.908 34.815", "P 0.094 5.977 34.706", "P 3.942 6.109 34.816", "P -0.091 2.040 34.706", "In 0.001 0.001 36.198", "In 4.009 4.008 36.214", "Ga 4.008 0.002 36.236", "Ga 0.001 4.009 36.109", "P 2.080 -0.087 37.635", "P 6.124 3.921 37.592", "P 5.937 0.089 37.635", "P 1.894 4.096 37.593", "In 1.996 2.016 39.038", "In 6.021 6.001 39.038", "Ga 1.993 6.003 39.042", "Ga 6.025 2.014 39.041", "P 4.094 1.928 40.455", "P 0.085 5.922 40.476", "P 3.923 6.089 40.456", "P -0.083 2.095 40.477", "In 0.002 0.001 41.894", "In 4.009 4.008 41.894", "Ga 4.009 0.001 41.877", "Ga 0.001 4.008 41.903", "P 2.095 -0.085 43.313", "P 6.096 3.923 43.323", "P 5.923 0.087 43.313", "P 1.922 4.094 43.323", "In 2.007 2.002 44.744", "In 6.011 6.015 44.744", "Ga 2.007 6.014 44.744", "Ga 6.010 2.003 44.744", "P 4.095 1.919 46.172", "P 0.087 5.929 46.168", "P 3.923 6.098 46.172", "P -0.084 2.088 46.168", "In 0.001 0.001 47.599", "In 4.009 4.009 47.598", "Ga 4.009 0.001 47.596", "Ga 0.001 4.009 47.591", "P 2.093 -0.083 49.023", "P 6.101 3.924 49.021", "P 5.925 0.086 49.023", "P 1.916 4.093 49.021", "In 2.005 2.006 50.450", "In 6.013 6.012 50.450", "Ga 2.005 6.012 50.445", "Ga 6.013 2.005 50.445", "P 4.097 1.930 51.873", "P 0.089 5.937 51.874", "P 3.921 6.087 51.873", "P -0.087 2.081 51.874", "In 0.001 0.001 53.322", "In 4.008 4.009 53.322", "Ga 4.009 0.001 53.277", "Ga 0.001 4.009 53.278", "P 2.114 -0.072 54.726", "P 6.121 3.935 54.727", "P 5.903 0.075 54.726", "P 1.896 4.082 54.727", "In 2.005 2.005 56.177", "In 6.012 6.012 56.177", "Ga 2.005 6.012 56.123", "Ga 6.012 2.005 56.123"]}, "run_times": ["r²SCAN relaxation in our DFT code, 11 runs (160 atoms): 186 to 450 s each on 16 vCPUs (AMD EPYC, Intel Xeon).", "search of the dopant's sites with the learned potential PET-MAD (160 atoms): 244 s on 16 vCPUs (AMD EPYC).", "r²SCAN single point in our DFT code, 21 runs (2 to 160 atoms): 6 to 574 s each on 16 vCPUs (AMD EPYC).", "HSE06 single point in our DFT code, 10 runs (160 atoms): 151 to 202 s each on 32 vCPUs (AMD EPYC).", "r²SCAN relaxation in our DFT code, 4 runs (320 atoms): 185 to 448 s each on 32 vCPUs (AMD EPYC).", "r²SCAN single point in our DFT code, 4 runs (320 atoms): 247 to 484 s each on 32 vCPUs (AMD EPYC).", "r²SCAN band edges of a bulk crystal in our DFT code, 4 runs (2 to 8 atoms): 2 to 15 s each on 16 vCPUs (AMD EPYC).", "HSE06 band edges of a bulk crystal in our DFT code, 2 runs (2 to 8 atoms): 8 to 30 s each on 16 vCPUs (AMD EPYC)."]}